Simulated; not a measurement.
{"conductor": "Al (fcc)", "boundary": "Σ5 (001) twist boundary", "disorientation_deg": 36.9, "series": ["The resistance of grain boundaries in Al (fcc): twist on (001)", "The resistance of the Σ5 (001) twist boundary in cubic conductors"], "method": "Landauer transmission at zero bias between two semi-infinite perfect crystals, from plane-wave PAW DFT in our DFT code, in r²SCAN, PBEsol and LAK (the meta-GGA of Lebeda, Aschebrock and Kümmel), all on one structure. The junction's potential comes from a slab of 140 atoms, with about 15 Å or more of each crystal, k-points that span 38 Å or more, a Gaussian smearing of 0.1 eV and no search for lower electronic states. The program then solved that slab again with Fermi–Dirac occupations at 300 K, on k-points that it chose for an error of 1% in the resistance (196 inequivalent ones in r²SCAN, where the table of runs counts the first run's). Each crystal's potential comes from a bulk run of its own. The plane waves fade out smoothly around 300 eV in r²SCAN, 300 eV in PBEsol and 570 eV in LAK. The conductance per area, G, is averaged over the electrons' energies at 300 K, with the atoms at rest, and is summed over 1,272 inequivalent k-points in r²SCAN, which the program refined. With G₁ and G₂ the perfect crystals' ballistic conductances, the specific resistance is 1/G − (1/G₁ + 1/G₂)/2, a formula that takes the arriving electrons' directions to be randomised. 1 fΩ m² is 10⁻¹⁵ Ω m².", "structure_found_by": "The clean boundary is flat, ordered and at 0 K. 1,815 trials on interatomic potentials, ranked by the learned potential PET-MAD, proposed its forms. r²SCAN relaxed the best in a periodic bicrystal, whose boundaries are about 15 Å apart, and this is the lowest that ended soundly, or the simplest that ties with it. It was then set between two perfect crystals at r²SCAN's lattice, which were held at the offset of that bicrystal's grains, and r²SCAN relaxed the 24 Å between them again, in a slab with about 7 Å or more of each.", "tests": "On 15 ordered grain boundaries in 11 conductors, 25 Å of each crystal in the slab changed the resistance by at most 0.5%. Relaxing a region about 10 Å thicker around each of those boundaries changed its resistance by at most 2%. As a second code, SIESTA with TBtrans repeated 200 of our smaller ordered boundaries in PBEsol, on the same structures and by the same formula. Of those, 95 had a guest, and 183 were drawn at random. It gave no result on 2 more. Our DFT code's whole resistance differed from SIESTA's by a median 1.3%, and by at most 20%.", "lab_check": "This method missed its lab check. As a share of what measured polycrystals show for each boundary crossed, which is itself uncertain by up to twofold, the median resistance of clean coincidence boundaries was about 90% in Al, 20% in Cu and 20% in Ni. Against less certain measurements it was about 50% in Au and 80% in Mo. Aluminium's coherent twin resisted 9 times as much as in its one measurement, in each of two programs. Earlier studies by this method missed too, as real boundaries in bulk metals resisted more than the calculated ones.", "results": {"r²SCAN": {"specific_resistance_fOhm_m2": 0.282, "conductance_per_fOhm_m2": 1.037, "perfect_crystal's_ballistic_conductance_per_fOhm_m2": 1.47, "percent_of_channels_reflected": 29.3, "percent_that_must_reflect_for_want_of_a_channel_at_the_same_wavevector_of_this_cell": 6.0, "program's_estimate_of_the_k_sum's_error_in_the_conductance_percent": 0.6}, "PBEsol": {"specific_resistance_fOhm_m2": 0.223, "conductance_per_fOhm_m2": 1.147, "perfect_crystal's_ballistic_conductance_per_fOhm_m2": 1.54, "percent_of_channels_reflected": 25.6, "percent_that_must_reflect_for_want_of_a_channel_at_the_same_wavevector_of_this_cell": 5.0, "program's_estimate_of_the_k_sum's_error_in_the_conductance_percent": 0.5}, "LAK": {"specific_resistance_fOhm_m2": 0.303, "conductance_per_fOhm_m2": 1.002, "perfect_crystal's_ballistic_conductance_per_fOhm_m2": 1.44, "percent_of_channels_reflected": 30.3, "percent_that_must_reflect_for_want_of_a_channel_at_the_same_wavevector_of_this_cell": 6.0, "program's_estimate_of_the_k_sum's_error_in_the_conductance_percent": 0.6}}, "range_across_methods_as_percent_of_their_mean": 29.5, "resistivity_that_one_such_boundary_across_a_line_every_10_nm_would_add_uOhm_cm": {"r²SCAN": 2.82, "PBEsol": 2.23, "LAK": 3.03}, "copper_calculated_likewise": {"boundary": "Σ5 (001) twist boundary", "specific_resistance_fOhm_m2": {"r²SCAN": 0.158, "PBEsol": 0.16, "LAK": 0.156}, "this_boundary's_over_that": {"r²SCAN": 1.8, "PBEsol": 1.4, "LAK": 1.9}}, "the_boundary": {"about": "In r²SCAN, for the clean boundary in the periodic bicrystal. A bond joins atoms within 3.41 Å. An atom is disturbed if its neighbours lie, as a root mean square, over a tenth of the shortest bond from their places in either grain.", "lattice_constants_A": [3.995, 3.995, 3.995], "energy_J_m2": 0.483, "excess_volume_A3_per_A2": 0.28, "repeat's_area_A2": 39.9, "the_boundary's_plane_is": "no mirror or glide plane", "disturbed_atoms_per_nm2": 25.1, "net_bonds_missing_per_nm2": 20.1, "shortest_distances_A": {"bicrystal": {"Al–Al": 2.61}, "bulk": {"Al–Al": 2.82}}}, "its_electrons": {"method": "r²SCAN", "percent_reflected_at_0.15_eV_below_the_Fermi_level_at_it_and_0.15_eV_above": [29, 29, 29]}, "structure": {"repeat_in_the_plane_A": [[6.3161, 0.0, 0.0], [0.0, 6.3161, 0.0]], "lower_crystal": {"fills_the_heights_below_A": 3.139, "vectors_A": [[-1.2632, 2.5264, 0.0], [-2.5264, -1.2632, 0.0], [1.8948, -0.6316, 1.9973]], "atoms_A": [["Al", 0.947, 2.842, 6.135]]}, "atoms_between_A": [["Al", 5.367, 3.476, 4.133], ["Al", 2.841, 2.213, 4.133], ["Al", 0.315, 0.95, 4.133], ["Al", 4.105, 6.002, 4.133], ["Al", 1.578, 4.739, 4.134], ["Al", 0.947, 2.847, 6.131], ["Al", 4.735, 1.584, 6.129], ["Al", 2.208, 0.32, 6.131], ["Al", 5.999, 5.373, 6.131], ["Al", 3.472, 4.111, 6.131], ["Al", 5.37, 3.481, 8.126], ["Al", 4.098, 6.009, 8.126], ["Al", 2.841, 2.223, 8.126], ["Al", 0.312, 0.95, 8.126], ["Al", 1.576, 4.744, 8.129], ["Al", 4.734, 1.59, 10.123], ["Al", 5.987, 5.374, 10.124], ["Al", 2.202, 0.335, 10.125], ["Al", 0.949, 2.842, 10.125], ["Al", 3.48, 4.121, 10.125], ["Al", 1.572, 4.75, 12.06], ["Al", 2.864, 2.218, 12.139], ["Al", 4.107, 6.04, 12.139], ["Al", 0.285, 0.965, 12.142], ["Al", 5.36, 3.461, 12.141], ["Al", 3.446, 4.16, 14.048], ["Al", 2.169, 0.311, 14.05], ["Al", 0.983, 2.876, 14.057], ["Al", 6.01, 5.346, 14.059], ["Al", 4.73, 1.604, 14.356], ["Al", 1.564, 4.779, 16.172], ["Al", 2.837, 1.037, 16.469], ["Al", 5.311, 6.066, 16.473], ["Al", 4.125, 3.502, 16.477], ["Al", 0.272, 2.222, 16.48], ["Al", 3.426, 5.416, 18.386], ["Al", 0.931, 0.34, 18.387], ["Al", 2.184, 2.919, 18.389], ["Al", 6.005, 4.163, 18.39], ["Al", 4.713, 1.628, 18.468], ["Al", 5.34, 6.044, 20.404], ["Al", 4.087, 3.538, 20.403], ["Al", 0.301, 2.259, 20.404], ["Al", 2.808, 1.006, 20.404], ["Al", 1.556, 4.791, 20.405], ["Al", 4.712, 1.636, 22.399], ["Al", 3.448, 5.43, 22.402], ["Al", 5.976, 4.157, 22.402], ["Al", 0.918, 0.372, 22.402], ["Al", 2.19, 2.9, 22.402], ["Al", 0.289, 2.269, 24.398], ["Al", 5.342, 6.059, 24.398], ["Al", 4.08, 3.533, 24.398], ["Al", 2.816, 1.007, 24.398], ["Al", 1.553, 4.796, 24.4], ["Al", 2.183, 2.903, 26.395], ["Al", 0.921, 0.377, 26.396], ["Al", 5.973, 4.167, 26.395], ["Al", 4.71, 1.64, 26.395], ["Al", 3.447, 5.43, 26.395]], "upper_crystal": {"fills_the_heights_above_A": 27.39, "vectors_A": [[-2.5264, 1.2632, 0.0], [-1.2632, -2.5264, 0.0], [1.8948, 0.6316, 1.9973]], "atoms_A": [["Al", 4.709, 1.642, 22.397]]}}, "run_times": ["r²SCAN relaxation between two leads, in our DFT code (100 atoms): 14 s on one H200.", "r²SCAN transmission in our DFT code (140 atoms): 101 s on one H200.", "PBEsol transmission in our DFT code (140 atoms): 120 s on one H200.", "LAK transmission in our DFT code (140 atoms): 193 s on one H200."]}